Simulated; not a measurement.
{"formula": "Sr2InNbO6", "space_group": "P2_1/c", "property": "point defect", "of": {"defect": "W on Nb's site"}, "method": {"name": "r²SCAN supercell at one k-point, searched from several starting structures in PBEsol, relaxed in VASP, given its energies by single points in our DFT code, corrected for its size, and set against HSE06's band edges", "program": "VASP 6.6.1 for the supercells' structures, with our DFT code for their energies, our DFT code for the band edges and the permittivity, and pydefect 0.10.1 for the correction", "known_error": "Twenty donors' levels were 0.15 eV from measured ones on average, but the seven deeper than 0.1 eV were 0.4 off and the worst 1.4; formation energies were 0.5 eV off for Schottky and Frenkel pairs, nearly all in halides, and a like calculation of neutral oxygen vacancies was 0.8 eV off. All those tests but the oxygen vacancies' had VASP's energies for the supercells, and not our DFT code's. The cells weren't relaxed again in our DFT code, which would usually change the energies only slightly. A capture's relaxation and emission peak are more sensitive to that."}, "notes": ["Charges from +1 to −1 were calculated, in a supercell of 80 atoms whose images lie 11.5 Å apart. There, at one mean-value k-point, away from Γ, VASP relaxed ten defect structures with PBEsol, and then, with r²SCAN, the best at each charge that the defect held. A relaxation stops, often at its first step in the second functional, once it is predicted to gain under 4 meV more in the first or 8 meV in the second, and that gain is counted. One that runs out of steps may have up to 50 meV left. The size correction (after Kumagai and Oba) uses a static permittivity of 23 to 26 by axis.", "Where W has a partly filled d or f shell, its levels are less sure, since r²SCAN misplaces such a shell.", "Spin–orbit coupling is left out, though it is strong in the 5d shell of W, so any level or spin that involves that shell is less sure.", "The remaining notes are on the crystal's structure and ground state.", "In a wide-gap oxide of Ti, V, Nb, Ta, Mo or W, the gap in r²SCAN is typically 0 to 15% below the measured edge of absorption, by our tests."], "caution": "Some of these results are doubtful; see the notes after them.", "values": {"host_band_gap_eV": 5.28, "stable_charges": [1, 0, -1], "transition_levels": [{"charges": "+1/0", "above_valence_band_eV": 4.21, "below_conduction_band_eV": 1.07}, {"charges": "0/-1", "above_valence_band_eV": 4.77, "below_conduction_band_eV": 0.5}], "formation_energy_with_fermi_level_at_valence_band_top_eV": {"+1": -3.32, "0": 0.89, "-1": 5.66}, "formation_energy_with_fermi_level_in_mid_gap_eV": -0.69, "growth_for_these_energies": {"favours_the_defect": "most", "chemical_potentials_from_elements_at_0_K_eV": {"W": -1.65, "Nb": -3.81}, "in_equilibrium_with": ["elemental In", "solid SrIn₂O₄ from the Materials Project", "solid SrWO₄ from the Materials Project", "solid Sr₇W₄O₁₉ from the Materials Project"]}, "unpaired_electrons": {"+1": 0, "0": 1, "-1": 2}, "capture_of_a_carrier": {"charge_before": 0, "captures": "hole", "zero_phonon_line_eV": 4.21, "relaxation_energy_eV": 0.99, "mean_phonon_energy_meV": 81, "huang_rhys_factor": null, "classical_barrier_to_nonradiative_capture_eV": null, "emission_peak_if_radiative_eV": 3.22, "emission_width_at_300_K_eV": 0.7}}, "structure": {"cell": {"a": 5.734, "b": 5.769, "c": 9.947, "beta": 125.29}, "sites": [["Sr", "4e", 0.2435, 0.0303, 0.7496], ["In", "2a", 0, 0, 0], ["Nb", "2d", 0.5, 0, 0.5], ["O", "4e", 0.1909, 0.206, 0.4646], ["O", "4e", 0.2579, 0.7257, 0.4623], ["O", "4e", 0.33, 0.0162, 0.2605]], "relaxed_in": "r²SCAN", "starting_structure": "a measured one from the Crystallography Open Database"}, "ground_state": {"method": "r²SCAN", "program": "our DFT code", "energy_above_hull_meV_per_atom": 0, "magnetic_order": "none"}, "notes_on_the_results": {"notes": ["Aligned by the mean electrostatic potential, HSE06's valence-band top lies 0.75 eV below r²SCAN's, and its conduction-band bottom 0.35 eV above r²SCAN's, whose gap is 4.18 eV with the supercell's settings. Unless it is said below, a deep level stays put while those edges move, so its depth changes by that edge's shift.", "The formation energies and levels are from single points in our DFT code with r²SCAN, at the same k-point, on the structures that VASP relaxed: the perfect cell's and the defect's at charges of +1, 0 and −1. The elements' energies are our DFT code's too, as the chemical potentials are. The structures, the spins, the orbitals that decide which states count and the relaxation that follows a capture are VASP's. So are r²SCAN's own gap and band edges above, and the energy by which the perfect crystal traps a carrier, which therefore compares only roughly with the energies here.", "At a charge of +1, it has 6 O at 1.92 Å, where Nb had 6 O at 1.99 Å. At a charge of 0, with one unpaired electron and 79% of the atoms' spin on one W, it has 6 O at 1.93 to 2.01 Å, where Nb had 6 O at 1.99 Å. At a charge of −1, with two unpaired electrons and 84% of the atoms' spin on one W, it has 6 O at 2.02 to 2.08 Å, where Nb had 6 O at 1.99 Å.", "At a charge of 0 the defect can capture a hole from the valence-band top, which frees 4.21 eV. The atoms then move, by 1.6 amu^½ Å in mass-weighted distance, and give 0.99 eV to phonons, so the emission peaks at 3.22 eV. Of that relaxation, 0.37 eV is the correction for the cell's size, mostly for the ions' polarisation beyond it. The motion and its forces are only those within the cell. By the forces that set off that motion, the phonons' mean energy is 81 meV. That makes the band 0.67 eV wide at half its height in the cold, and 0.70 eV at 300 K. The classical barrier to capture and the Huang–Rhys factor are too sensitive to the small forces that were left on the initial structure to be given. Any error in HSE06's gap passes into these energies. Stiff modes rule the phonons' mean energy, so a Huang–Rhys factor made from it would be a lower bound. This isn't the light of a transition within W's own d or f shells, which wasn't calculated. The hole is taken from its band's edge, though by this method it first traps itself in this crystal, by 0.59 eV, which would lower the zero-phonon line by as much. In our tests in GaN, this method's emission peaks were 0.15 to 0.9 eV too low.", "O₂ is taken as no richer than at 1000 K and 1 bar, and all else is at 0 K. With the Fermi level less than 3.32 eV above the valence-band top its energy is below zero, so it would form until it had pushed the Fermi level back.", "By this method, the last electron at a charge of −1 is bound hardly more deeply, if at all, than one that traps itself in the perfect crystal, which gains 0.60 eV with its self-interaction avoided. So it may belong or pass to the host, and that charge may not be stable. Each charge's spin was chosen at a k-point that splits degenerate levels, and in PBEsol unless another came close there, so a higher one may be the true one. Only the nearest neighbours are listed, so longer bonds may be left out. In such a compound of Nb, HSE06's gap may be too wide as well as too narrow, and the levels' depths err with it. The edges' error also passes into the formation energies of charged states, and of those with a shallow or localised carrier.", "The remaining notes are on the crystal's structure and ground state.", "Learned potentials relaxed some other structures of this formula and put them higher, and DFT didn't calculate them, so one may still be lower."]}, "run_times": {"this_property": ["Our DFT code, r²SCAN single point, 5 runs: from 15 s (20 atoms, 36 k-points) to 2.0 min (80 atoms, 1 k-point, spin-polarised, charged cell) on 4 vCPUs, summing to 4.7 min.", "Our DFT code, HSE06 single point with band energies (20 atoms, 24 k-points, bands at 5 k-points): 77 s on 16 vCPUs (AMD EPYC).", "Our DFT code, r²SCAN single point with band energies (20 atoms, 64 k-points, bands at 4 k-points): 15 s on 4 vCPUs (AMD EPYC).", "Our DFT code, r²SCAN DFPT Γ-point phonons, permittivity and Born charges with their ground state (20 atoms, 36 k-points, further k-points of its own for the field's response): 1.8 min on 16 vCPUs (Intel Xeon).", "pydefect, finite-size charge corrections, 12 runs: 2 to 3 s each on 4 vCPUs (AMD EPYC), summing to 33 s.", "Its runs, timed or not, include those on the perfect crystal, and any on an element, but not those behind its hull of competing phases."]}}